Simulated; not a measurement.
{"formula": "RbPb2NpI8", "space_group": "P2/m", "property": "electric field gradients and quadrupole couplings", "method": {"name": "r²SCAN+U (U = 1 eV on Np)", "program": "dft", "known_error": "In our tests on 74 crystals, none a known magnet or with a U, 83 quadrupole couplings lay typically 10% from the measured ones, but small ones can be far off, and in four salts with nearly degenerate d orbitals Fe's Mössbauer splittings were mostly 1.6 to 3 times too large."}, "notes": ["The gradients are for atoms at rest. Vzz is the tensor's principal value of largest size. A coupling is the size of eQVzz/h, for the isotope's tabulated quadrupole moment Q (Stone, IAEA, INDC(NDS)-0833, 2021). A site's number counts its element's sites in the structure's order.", "Spin–orbit coupling is left out, which can move the gradients at and beside Pb, Np and I. In our tests it moved some heavy elements' by next to nothing, and Bi's in Bi₂Se₃ by over half.", "We haven't compared a gradient at Pb with measurement, so the known error doesn't cover it.", "The gradients are those of the magnetic state, whose order, uneven filling of the orbitals or slight distortion can give a site a gradient or an asymmetry that the structure's symmetry forbids. Where it makes a site's atoms differ, the largest is given. An NQR line leaves out the hyperfine field of that order, which would split it.", "The remaining notes are on the crystal's structure and ground state.", "The ground state's moments on neptunium are the spins alone, without the orbital moments that spin–orbit coupling brings. The real moments on neptunium, and their order, may be quite different, or they may vanish.", "With spin–orbit coupling a gap in r²SCAN+U is usually too narrow, so it needn't be nearer the real one than the gap without.", "r²SCAN+U can choose the wrong magnetic order, or give one to a crystal that really has none."], "caution": "The crystal's structure or ground state is in some doubt; see the notes after the results.", "values": {"sites": {"Rb": {"Vzz_1e21_V_per_m2": -0.89, "asymmetry": 0.53, "isotope": "87Rb", "quadrupole_coupling_size_MHz": 2.87, "highest_NQR_line_MHz": 1.5}, "Pb": {"Vzz_1e21_V_per_m2": -6.51, "asymmetry": 0.48}, "Np": {"Vzz_1e21_V_per_m2": null}, "I1": {"Vzz_1e21_V_per_m2": -25.6, "asymmetry": 0.77, "Vzz_axis": "at 89° to its shortest bond (to Pb)", "isotope": "127I", "quadrupole_coupling_size_MHz": 426, "highest_NQR_line_MHz": 117}, "I2": {"Vzz_1e21_V_per_m2": -24.1, "asymmetry": 0.55, "Vzz_axis": "at 80° to its shortest bond (to Np)", "isotope": "127I", "quadrupole_coupling_size_MHz": 402, "highest_NQR_line_MHz": 114}, "I3": {"Vzz_1e21_V_per_m2": 25.1, "asymmetry": 0.39, "Vzz_axis": "at 28° to its shortest bond (to Np)", "isotope": "127I", "quadrupole_coupling_size_MHz": 417, "highest_NQR_line_MHz": 122}}}, "structure": {"cell": {"a": 7.462, "b": 9.801, "c": 7.838, "beta": 90.87}, "sites": [["Rb", "1a", 0, 0, 0], ["Pb", "2l", 0.5, 0.2482, 0.5], ["Np", "1b", 0, 0.5, 0], ["I", "2m", 0.2643, 0, 0.6252], ["I", "2n", 0.2406, 0.5, 0.6679], ["I", "4o", 0.2577, 0.2793, 0.154]], "relaxed_in": "r²SCAN+U (U = 1 eV on Np)", "starting_structure": "a calculated one from the Alexandria database"}, "ground_state": {"method": "r²SCAN+U", "program": "dft", "energy_above_hull_meV_per_atom": 56, "magnetic_order": "ferromagnetic", "kind_of_order_is_decided_in_this_method": false}, "notes_on_the_results": {"notes": ["In 10²¹ V/m², Vzz comes out as −11.5 (asymmetry 0.37) at Np. That isn't given as a value, since the f shell may be partly filled, and this calculation can't be relied on for which of its orbitals are filled.", "By Löwdin's projections, I1's p orbital along the axis of Vzz holds 1.94 electrons, and the two across it 1.72 each on average; I2's p orbital along the axis of Vzz holds 1.89 electrons, and the two across it 1.72 each on average; I3's p orbital along the axis of Vzz holds 1.66 electrons, and the two across it 1.86 each on average. These counts move charge from anions to cations, so they compare only between sites with like neighbours, and to about 0.03 electron. In our tests such counts followed large changes of a gradient, but not always those of about 10%.", "The remaining notes are on the crystal's structure and ground state.", "The magnetic order is undecided, since the lowest states are too close to rank with confidence. The spins lie 7.5 Å or more apart and hardly couple, so they would be paramagnetic at all but the lowest temperatures.", "The gap depends on the order: in r²SCAN+U and on the same k-points, another state, with opposed spins and no net moment, has a gap that is 0.10 eV wider.", "The electrons with a U may settle in several states, and this is the lowest that a search found in this cell."]}, "run_times": {"this_property": ["r²SCAN+U single point with electric field gradients (12 atoms, 90 k-points, spin-polarised): 40 s on 16 vCPUs (AMD EPYC).", "r²SCAN+U single point (12 atoms, 90 k-points, spin-polarised): 2.0 min on 16 vCPUs (Intel Xeon).", "Together these used 43 vCPU-minutes."]}}